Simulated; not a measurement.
{"formula": "CuP2O6", "space_group": "C2/c", "property": "band gap", "method": {"name": "HSE06, without phonons or spin–orbit coupling", "program": "dft", "known_error": "In our tests on nine magnetic oxides of copper, HSE06's gap was always wider than the measured one, by 1.4 eV on average."}, "notes": ["Excitations within a partly filled d shell can absorb light far below this gap.", "Coordinates of k are in the reciprocal axes of the conventional cell.", "The remaining notes are on the crystal's structure and ground state.", "r²SCAN can choose the wrong magnetic order, or give one to a crystal that really has none."], "caution": "The crystal's structure or ground state is in some doubt; see the notes after the results.", "values": {"band_gap_eV": 4.61, "gap_type": "direct", "valence_top_at": "zone-boundary point k = (0.5, 0.5, −0.5)", "conduction_bottom_at": "zone-boundary point k = (0.5, 0.5, −0.5)", "least_direct_gap_eV": 4.61, "sizes_of_the_largest_moments_within_atomic_spheres_μB": {"Cu": 0.81}}, "structure": {"cell": {"a": 12.777, "b": 8.054, "c": 9.526, "beta": 118.61}, "sites": [["Cu", "4c", 0.25, 0.25, 0], ["Cu", "4e", 0, 0.5544, 0.25], ["P", "8f", 0.0113, 0.2432, 0.4769], ["P", "8f", 0.1865, 0.0052, 0.1959], ["O", "8f", 0.0364, 0.2674, 0.9078], ["O", "8f", 0.0451, 0.3882, 0.4127], ["O", "8f", 0.0823, 0.1329, 0.1685], ["O", "8f", 0.125, 0.1245, 0.5528], ["O", "8f", 0.2196, 0.4078, 0.8284], ["O", "8f", 0.2263, 0.0705, 0.8542]], "relaxed_in": "r²SCAN", "starting_structure": "a measured one from the Crystallography Open Database"}, "ground_state": {"method": "r²SCAN", "program": "dft", "energy_above_hull_meV_per_atom": 0, "band_gap_eV": 1.7, "magnetic_order": "antiferromagnetic", "kind_of_order_is_decided_in_this_method": false}, "notes_on_the_results": {"notes": ["The remaining notes are on the crystal's structure and ground state.", "The magnetic order is undecided, since the lowest states are too close to rank with confidence.", "The gap depends on the order: in r²SCAN and on the same k-points, another state, with a net moment of 0.5 μB per formula unit, has a gap that is 0.06 eV narrower."]}, "run_times": {"this_property": ["HSE06 single point with band energies (36 atoms, 18 k-points, bands at 3 k-points, spin-polarised): 2.2 min on 16 vCPUs (AMD EPYC)."]}}